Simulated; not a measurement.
{"formula": "Zr4PtAl", "space_group": "I422", "property": "Bader charges", "method": {"name": "r²SCAN, with Bader's analysis of the density", "program": "our DFT code", "known_error": "In our tests on over 100 crystals, our DFT code's and VASP's mean charges of an element differed by 0.01 e in the median, and by about 0.3 e at most, in perchlorates, where our DFT code's match a calculation with all the electrons."}, "notes": ["A Bader charge is not an oxidation state: in a salt it's usually smaller, and in an alloy it also counts how the atoms share the space.", "Our own script averages the atoms' charges, and gives any maximum of the density on a bond between two like atoms of a non-metal or metalloid to those atoms.", "Electrons between the atoms, as in an electride, count as an atom's unless the density has a maximum there.", "The values leave out spin–orbit coupling."], "values": {"mean_charges_e": {"Zr": 0.79, "Pt": -2.63, "Al": -0.54}, "mean_basin_volumes_Å3": {"Zr": 19.2, "Pt": 28.1, "Al": 18.1}}, "structure": {"cell": {"a": 6.795, "c": 5.322}, "sites": [["Zr", "8j", 0.1558, 0.6558, 0.25], ["Pt", "2a", 0, 0, 0], ["Al", "2b", 0, 0, 0.5]], "relaxed_in": "r²SCAN", "starting_structure": "a calculated one, made by putting other elements into a structure from the Materials Project or the Crystallography Open Database and relaxing it with the learned potential PET-OMat"}, "ground_state": {"method": "r²SCAN", "program": "our DFT code", "energy_above_hull_meV_per_atom": 28, "magnetic_order": "none"}, "run_times": {"this_property": ["Our DFT code, r²SCAN single point with Bader charges (6 atoms, 720 k-points): 29 s on 4 vCPUs (AMD EPYC)."]}}